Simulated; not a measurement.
{"formula": "CsTlIn2Br8", "space_group": "I-4", "property": "refractive index and optical absorption", "method": {"name": "r²SCAN+rVV10 by independent particles, moved to HSE06's gap, without excitons, local fields, phonons or spin–orbit coupling", "program": "dft", "known_error": "In our tests on 54 crystals with direct gaps over 1.2 eV, it missed the refractive index measured below the gap by 3% on average, while Abbe numbers were about a quarter too high, and absorption near the edge was often only half the measured."}, "notes": ["If p, d or f levels of Tl form a band edge, spin–orbit coupling mixes them, which can brighten a weak or forbidden transition, though not one that parity forbids.", "The onsets share the error of HSE06's gap. In our tests on ten halides of Tl or Pb, HSE06 without spin–orbit coupling missed the measured gap by 0.3 eV on average, either way.", "In our tests on five halides of Tl or Pb, HSE06's gap with the coupling was 0.4 to 1.0 eV narrower than the measured one.", "Coordinates of k are in the reciprocal axes of the conventional cell.", "The remaining notes are on the crystal's structure and ground state.", "Without spin–orbit coupling, the gap in r²SCAN+rVV10 of a halide of Tl or Pb is typically about 10% too narrow.", "With spin–orbit coupling a gap in r²SCAN+rVV10 is usually too narrow, so it needn't be nearer the real one than the gap without."], "caution": "Some of these results are doubtful; see the notes after them.", "values": {"refractive_index_at_long_wavelengths": 1.86, "electronic_permittivity": 3.45, "refractive_index_at_589_nm": 1.91, "refractive_index_at_589_nm_by_polarisation": {"across c": 1.92, "along c": 1.91}, "birefringence_at_long_wavelengths": 0.007, "birefringence_at_589_nm": 0.007, "abbe_number": 21, "onset_of_direct_absorption_at_1_per_μm_eV": 4.17, "onset_above_band_gap_eV": 0.09, "onset_of_direct_absorption_at_10_per_μm_eV": 4.26, "direct_absorption_at_589_nm_per_μm": 0, "efficiency_of_an_ideal_solar_cell_0.5_μm_thick_by_direct_absorption_percent": 0.0}, "structure": {"cell": {"a": 7.359, "c": 16.491}, "sites": [["Cs", "2a", 0, 0, 0], ["Tl", "2c", 0, 0.5, 0.25], ["In", "2b", 0, 0, 0.5], ["In", "2d", 0, 0.5, 0.75], ["Br", "8g", 0.1455, 0.2408, 0.4118], ["Br", "8g", 0.1637, 0.7403, 0.8315]], "relaxed_in": "r²SCAN+rVV10", "starting_structure": "a calculated one from the Alexandria database"}, "ground_state": {"method": "r²SCAN+rVV10", "program": "dft", "energy_above_hull_meV_per_atom": 43, "magnetic_order": "none"}, "notes_on_the_results": {"notes": ["Every transition is moved up by 0.66 eV, which makes the least direct gap 4.17 eV, as in HSE06. The band gap in HSE06 is 4.08 eV, and without phonons nothing is absorbed between the two.", "The transition across r²SCAN+rVV10's least direct gap, at a point near k = (0.25, 0.36, 1), is weak: its Kane energy 2|p|²/m is 0.49 eV, as a mean over polarisations (0.29 across c and 0.90 along c). The first transition at that point whose mean Kane energy is 1 eV or more lies 0.88 eV higher. But absorption is strong just above that gap, so the transition across the least direct gap doesn't describe the edge.", "Up to 11 eV, the mean ε₂, smoothed by 0.1 eV, has peaks of 2.1 at 5.1 eV, 4.9 at 6.6 eV and 4.5 at 8.5 eV.", "Spin–orbit coupling, which is left out, narrows the least direct gap by 0.19 eV, and may move the onsets by as much."]}, "run_times": {"this_property": ["HSE06 single point with band energies (12 atoms, 16 k-points, bands at 4 k-points): 33 s on 16 vCPUs (Intel Xeon).", "r²SCAN+rVV10 single point with independent-particle optics (12 atoms, 36 k-points, 18-point k-mesh for the optics, 128 bands, k·p interpolation between the k-points): 57 s on 4 vCPUs (Intel Xeon).", "r²SCAN+rVV10 single point with independent-particle optics (12 atoms, 36 k-points, 1 k-point for the optics, 35 empty bands): 37 s on 4 vCPUs (AMD EPYC).", "Together these used 15 vCPU-minutes."]}}